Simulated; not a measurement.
{"material": "Pnma TiB(210) on Pmmn TaNi₃(010)", "family": "joints between two conductors", "design": {"substrate": "TaNi3", "film": "TiB", "fit": 1}, "method": "One abrupt interface between two stoichiometric slabs in vacuum, at 0 K, with the film strained to the substrate. Indices are on the axes of each space group's standard setting. Each crystal was relaxed beforehand in r²SCAN+rVV10 in VASP. The learned potential PET-MAD ranked its faces and endings, and with D3 chose the arrangement, and but for magnetic metals and some other magnets set the film's thinning and inner displacements and each slab's far face, which DFT holds as they are. r²SCAN+rVV10 in our DFT code (PAW, 480 eV, dipole correction) relaxed up to 6 Å on each side of the interface, and the same atoms of each slab alone, for up to three pairs of endings. The values are those of the pair with the highest work of separation less the cost of its two cuts, which is the potential's less what the bare slabs gain in DFT.", "check_against_measurements": {"summary": "The works were compared with published values for 30 pairs. The 6 pairs of solid elements, whose values rest on estimated surface energies, were 0.27 J/m² off (root mean square), but the 24 of a metal on a carbide, nitride or boride, mostly measured as liquid drops and then raised by 28% (the median by which the solid metals' calculated surface energies exceed their liquids' measured surface tensions), were 1.3 J/m² too high on average, and their differences hardly beat predicting none (1.15 against 1.26 J/m²). The work functions of 41 faces, nearly all of elements, were 0.31 eV off, and 0.11 eV too low on average. Works between other compounds, and the distance, are unchecked. About a fifth of the library was added after this comparison: most of its magnets, ordered alloys and semimetals, every crystal of over 24 atoms, and those with Pr, Nd or a noble gas.", "properties": {"work of separation": {"bar": "missed, with an error in a change of 1.18 J/m², against a bar of 0.45 and 1.44 for predicting no change", "least_change_taken_as_resolved": "1.45 J/m²"}, "contact potential": {"bar": "missed, with an error in a change of 0.41 eV, against a bar of 0.30 and 0.82 for predicting no change", "least_change_taken_as_resolved": "0.45 eV"}}}, "warnings": ["Nothing tests how far the two crystals would react in time, or whether this interface could be grown. Other faces, endings or oxygen contents can give very different values."], "substrate": {"formula": "TaNi3", "space_group": "Pmmn", "lattice_lengths_A": [4.198, 5.043, 4.493], "face": "(010)", "cells_in_the_ending": 1, "outer_planes_before_relaxing": "Ni₂, TaNi at 1.3 Å, Ni₂ at 2.5 Å", "on_the_relaxed_bare_face": "each element's outermost atom lies at a depth of 0.0 Å for Ni and 1.2 Å for Ta", "bare_work_function_eV": 4.77}, "film": {"formula": "TiB", "space_group": "Pnma", "lattice_lengths_A": [6.101, 3.047, 4.554], "face": "(210)", "cells_in_the_ending": 1, "outer_planes_before_relaxing": "Ti₂B₂, Ti₂B₂ at 0.7 Å, Ti₂B₂ at 2.2 Å, Ti₂B₂ at 2.9 Å", "on_the_relaxed_bare_face": "each element's outermost atom lies at a depth of 0.0 Å for B and 0.1 Å for Ti", "note": "The lattice lengths are the unstrained crystal's, and the bare levels the strained film's.", "bare_work_function_eV": 4.29}, "fit": "1 cell of TiB(210) on 2 of TaNi₃(010), with [001] along [001], in 37.7 Å² and 88 atoms; the film is strained by −1.3% and −2.6% in the plane and +0.6% along its normal", "values": {"work_of_separation_J_per_m2": 5.53, "shortest_distance_across_A": 1.89, "contact_potential_eV": -0.48}, "standard_errors": {}, "definitions": {"work_of_separation_J_per_m2": "The energy to part the interface into two relaxed slabs, with the film still strained.", "shortest_distance_across_A": "The shortest distance between an atom of the substrate and one of the film.", "contact_potential_eV": "The film's work function less the substrate's, on the bare faces that join."}, "search": ["the learned potential PET-MAD, with D3's dispersion, relaxed 30 placings of 3 pairs of endings, and has a work of separation of 5.74 J/m² for this one", "TaNi₃ ends, before relaxing and in one cell of its face, in Ni₂, TaNi at 1.3 Å, Ni₂ at 2.5 Å", "TiB ends, before relaxing and in one cell of its face, in Ti₂B₂, Ti₂B₂ at 0.7 Å, Ti₂B₂ at 2.2 Å, Ti₂B₂ at 2.9 Å"], "other_endings": ["in the same DFT with TaNi₃ ending in TaNi, Ni₂ at 1.3 Å, TaNi at 2.5 Å, which ranks 0.63 J/m² behind: contact potential +0.42 eV and work of separation 4.91 J/m², with a bare work function of 3.87 eV for TaNi₃ and B–Ni nearest across (its joined cell's furthest atom, of Ta, moved 0.47 Å)", "in the same DFT with TaNi₃ ending in Ni, TaNi at 1.3 Å, Ni₂ at 2.5 Å (the cut goes through a plane of Ni₂, and leaves it partly filled, with Ni), which ranks 0.88 J/m² behind: contact potential −0.13 eV and work of separation 4.90 J/m², with a bare work function of 4.43 eV for TaNi₃ and B–Ni nearest across (its joined cell's furthest atom, of Ni, moved 0.40 Å)"], "bonding": "shortest distance across 1.89 Å (B–Ni, the film's atom first); contacts within 1.17 times their covalent radii and 0.7 Å of both atoms' shortest: B–Ni 15.9 per nm² at 1.89–2.35 Å, Ti–Ni 21.2 per nm² at 2.35–2.84 Å, B–Ta 2.7 per nm² at 2.67 Å, Ti–Ta 2.7 per nm² at 3.21 Å", "structure": {"cell_A": [[0.0, 4.493, 0.0], [-8.397, 0.0, 0.0], [0.0, 0.0, 38.4]], "symbols": "Ta Ni Ni Ni Ta Ni Ni Ni Ta Ni Ni Ni Ta Ni Ni Ni Ta Ni Ni Ni Ta Ni Ni Ni Ta Ni Ni Ni Ta Ni Ni Ni Ta Ni Ni Ni Ta Ni Ni Ni B B Ti Ti Ti Ti B B B B Ti Ti Ti Ti B B B B Ti Ti Ti Ti B B B B Ti Ti Ti Ti B B B B Ti Ti Ti Ti B B B B Ti Ti Ti Ti B B", "substrate_atoms": 40, "positions_from_the_learned_potential_A": [[-2.1, 3.85, 7.27], [-4.2, 0.77, 7.16], [-2.1, 1.55, 8.34], [-4.2, 2.94, 8.35], [-4.2, 0.68, 9.61], [-2.1, 3.68, 9.64], [-4.2, 2.96, 10.9], [-2.1, 1.54, 10.91], [-2.1, 3.82, 12.16], [-4.2, 0.81, 12.16], [-2.1, 1.54, 13.39], [-4.2, 2.94, 13.44], [-4.21, 0.65, 14.7], [-2.09, 3.69, 14.65], [-4.2, 2.91, 15.98], [-2.1, 1.56, 15.84], [-2.11, 3.87, 17.13], [-4.22, 0.71, 17.25], [-2.06, 1.66, 18.21], [-4.22, 2.74, 18.57], [-6.3, 3.85, 7.27], [-0.0, 0.77, 7.16], [-6.3, 1.55, 8.34], [-0.0, 2.94, 8.35], [-0.0, 0.68, 9.61], [-6.3, 3.68, 9.64], [-0.0, 2.96, 10.9], [-6.3, 1.54, 10.91], [-6.3, 3.82, 12.16], [0.0, 0.81, 12.16], [-6.29, 1.54, 13.41], [-8.39, 2.97, 13.43], [-8.39, 0.71, 14.68], [-6.3, 3.67, 14.7], [-8.38, 3.02, 15.97], [-6.3, 1.52, 15.93], [-6.27, 3.77, 17.27], [-0.03, 0.92, 17.19], [-6.46, 1.5, 18.33], [-8.39, 3.33, 18.57], [-2.03, 3.74, 31.24], [-6.23, 2.45, 31.24], [-0.07, 2.55, 31.19], [-4.27, 3.64, 31.19], [-2.59, 1.42, 30.68], [-6.79, 0.28, 30.68], [-0.7, 0.14, 30.56], [-4.9, 1.56, 30.55], [-8.29, 3.76, 29.2], [-4.1, 2.43, 29.2], [-6.38, 2.52, 28.98], [-2.18, 3.67, 28.98], [-0.51, 1.43, 28.58], [-4.71, 0.27, 28.58], [-6.99, 0.18, 28.38], [-2.79, 1.52, 28.38], [-6.2, 3.77, 27.03], [-2.0, 2.42, 27.03], [-4.28, 2.53, 26.85], [-0.08, 3.67, 26.85], [-6.81, 1.42, 26.41], [-2.62, 0.28, 26.41], [-4.89, 0.18, 26.22], [-0.69, 1.52, 26.22], [-4.1, 3.77, 24.88], [-8.3, 2.43, 24.88], [-2.18, 2.53, 24.7], [-6.38, 3.67, 24.7], [-4.71, 1.42, 24.25], [-0.51, 0.28, 24.25], [-2.79, 0.17, 24.07], [-6.99, 1.52, 24.07], [-2.0, 3.76, 22.71], [-6.19, 2.43, 22.74], [-0.07, 2.51, 22.55], [-4.28, 3.7, 22.54], [-2.6, 1.42, 22.12], [-6.8, 0.29, 22.08], [-0.7, 0.16, 21.9], [-4.9, 1.53, 21.91], [-8.28, 3.74, 20.61], [-4.07, 2.46, 20.64], [-6.34, 2.55, 20.44], [-2.17, 3.68, 20.33], [-0.44, 1.38, 19.97], [-4.69, 0.33, 19.85], [-6.98, 0.1, 19.74], [-2.78, 1.53, 19.96]], "relaxed_positions_A": [[-2.1, 3.85, 7.27], [-4.2, 0.77, 7.16], [-2.1, 1.55, 8.34], [-4.2, 2.94, 8.35], [-4.2, 0.68, 9.61], [-2.1, 3.68, 9.64], [-4.2, 2.96, 10.9], [-2.1, 1.54, 10.91], [-2.1, 3.82, 12.16], [-4.2, 0.81, 12.16], [-2.1, 1.54, 13.4], [-4.2, 2.95, 13.45], [-4.21, 0.66, 14.71], [-2.08, 3.7, 14.66], [-4.21, 2.93, 15.99], [-2.1, 1.56, 15.84], [-2.11, 3.87, 17.12], [-4.22, 0.72, 17.26], [-2.08, 1.65, 18.23], [-4.21, 2.76, 18.57], [-6.3, 3.85, 7.27], [-0.0, 0.77, 7.16], [-6.3, 1.55, 8.34], [-0.0, 2.94, 8.35], [-0.0, 0.68, 9.61], [-6.3, 3.68, 9.64], [-0.0, 2.96, 10.9], [-6.3, 1.54, 10.91], [-6.3, 3.82, 12.16], [0.0, 0.81, 12.16], [-6.29, 1.54, 13.42], [-8.39, 2.98, 13.43], [-8.39, 0.72, 14.69], [-6.3, 3.67, 14.71], [-8.38, 3.03, 15.97], [-6.29, 1.52, 15.94], [-6.28, 3.78, 17.28], [-0.02, 0.94, 17.19], [-6.44, 1.51, 18.37], [-8.42, 3.33, 18.57], [-2.03, 3.75, 31.27], [-6.23, 2.46, 31.27], [-0.07, 2.56, 31.22], [-4.27, 3.65, 31.22], [-2.59, 1.42, 30.71], [-6.79, 0.29, 30.71], [-0.7, 0.14, 30.59], [-4.9, 1.56, 30.58], [-8.29, 3.77, 29.23], [-4.09, 2.44, 29.23], [-6.38, 2.53, 29.01], [-2.18, 3.67, 29.01], [-0.51, 1.43, 28.6], [-4.71, 0.28, 28.61], [-6.99, 0.18, 28.4], [-2.79, 1.53, 28.4], [-6.19, 3.77, 27.06], [-2.0, 2.43, 27.06], [-4.28, 2.53, 26.88], [-0.08, 3.67, 26.88], [-6.8, 1.42, 26.43], [-2.62, 0.28, 26.44], [-4.89, 0.18, 26.25], [-0.69, 1.52, 26.25], [-4.1, 3.77, 24.91], [-8.3, 2.43, 24.91], [-2.18, 2.52, 24.73], [-6.38, 3.68, 24.73], [-4.71, 1.43, 24.28], [-0.51, 0.28, 24.27], [-2.79, 0.18, 24.09], [-6.99, 1.52, 24.09], [-2.0, 3.77, 22.74], [-6.19, 2.43, 22.77], [-0.07, 2.52, 22.55], [-4.29, 3.69, 22.57], [-2.61, 1.43, 22.14], [-6.82, 0.29, 22.1], [-0.7, 0.16, 21.92], [-4.89, 1.54, 21.93], [-8.27, 3.73, 20.62], [-4.07, 2.48, 20.66], [-6.34, 2.56, 20.46], [-2.17, 3.69, 20.33], [-0.43, 1.39, 19.96], [-4.69, 0.33, 19.86], [-6.98, 0.08, 19.73], [-2.78, 1.54, 19.97]], "largest_force_eV_per_A": 0.007}, "run_times": ["structure search with the learned potential PET-MAD and D3 (88 atoms): 207 s on 16 vCPUs (AMD EPYC).", "r²SCAN+rVV10 relaxation of a slab in our DFT code, 7 runs (40 to 88 atoms): 48 to 215 s each on 16 vCPUs (AMD EPYC, Intel Xeon).", "r²SCAN+rVV10 single point of a slab in our DFT code, 7 runs (40 to 88 atoms): 38 to 248 s each on 16 vCPUs (AMD EPYC)."]}